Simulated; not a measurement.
{"formula": "CuAg2Zn3", "space_group": "Cmmm", "property": "orbital make-up of the electronic states", "method": {"name": "r²SCAN, with Löwdin's projections of the states", "program": "our DFT code", "known_error": "In our tests on 61 crystals, our DFT code and VASP agreed within 0.05 eV on a centre and 1 point on a share nine times in ten, but another choice of orbitals often changes a share by 10 to 60% of itself, and typically moves a centre by 0.1 eV, or by 0.3 for an early metal's d and 0.7 for a metal's p."}, "notes": ["Our DFT code projects the states on free atoms' orbitals, made orthogonal by Löwdin's method, and our own script averages over energy, so counts and shares are approximate.", "A shell's centre is the mean energy of the middle 80% of its filled states, over all its element's atoms, and its marks are the means around their 10% and 90% points. Its count includes its share of the bonds, so a formally empty shell has one too.", "In our tests against measurement (in arXiv:1505.05245 and arXiv:2007.11150), r²SCAN put the d states of Zn and Cd 1.6 to 3.2 eV too high.", "Energies are from the Fermi level, and states are counted down to −12 eV, or −17 for Zn 3d. A shell may have gaps between its marks, so its centre is a mean and needn't be a level. Weight in a distant band can pull a mark far out, and the centre too.", "Densities of states are of both spins, and are converged to about 5%, except beside narrow peaks and in dips. Those at the Fermi level are averaged over about 0.1 eV, so beside a steep edge they take in its tail."], "caution": "Some of these results are doubtful; see the notes after them.", "structure": {"cell": {"a": 4.289, "b": 12.916, "c": 6.287}, "sites": [["Cu", "4i", 0, 0.3421, 0], ["Ag", "2a", 0, 0, 0], ["Ag", "2d", 0, 0, 0.5], ["Ag", "4j", 0, 0.3348, 0.5], ["Zn", "4l", 0, 0.5, 0.2417], ["Zn", "8n", 0, 0.1765, 0.2223]], "relaxed_in": "r²SCAN", "starting_structure": "a calculated one from the Alexandria database"}, "values": {"filled_shells": {"Cu 3d": {"electrons_per_atom": 9.8, "centre_eV": -3.35, "lower_mark_eV": -4.4, "upper_mark_eV": -2.7}, "Ag 4d": {"electrons_per_atom": 9.9, "centre_eV": -5.44, "lower_mark_eV": -7.0, "upper_mark_eV": -4.3}, "Zn 3d": {"electrons_per_atom": 10.0, "centre_eV": -7.8, "lower_mark_eV": -8.2, "upper_mark_eV": -7.0}}, "states_at_the_fermi_level_per_eV_per_atom": 0.22, "mean_states_per_eV_per_atom_in_ranges_from_the_fermi_level": {"−1.5 to 0 eV": 0.28, "−0.3 to 0 eV": 0.23, "0 to 0.3 eV": 0.21, "0 to 1.5 eV": 0.19}, "shares_at_the_fermi_level_percent": {"Ag 4d": 5, "Cu 3d": 5, "Zn 3d": 1, "the rest": 90}, "states_at_the_fermi_level_per_eV_per_atom_of_its_element": {"Cu 3d": 0.06, "Ag 4d": 0.032, "Zn 3d": 0.004}}, "ground_state": {"method": "r²SCAN", "program": "our DFT code", "energy_above_hull_meV_per_atom": 35, "magnetic_order": "none"}, "notes_on_the_results": {"notes": ["Within 1.5 eV of the Fermi level the density of states, per eV and atom and averaged over about 0.1 eV, is highest (0.31) at the lower end of that range. Within 1.5 eV of the Fermi level it is lowest (0.16) at the upper end of that range.", "The rest of the states lies in shells that aren't named, such as most elements' outer s, or in no orbital, as between the atoms. At the Fermi level it is so large that the named shells are a poor description. Most metals' empty p shells aren't projected on, so their neighbours' counts and shares take in part of that weight."]}, "run_times": {"this_property": ["Our DFT code, r²SCAN single point with density of states (12 atoms, 486 k-points, 2,816-point k-mesh for the density of states): 64 s on 16 vCPUs (Intel Xeon)."]}}